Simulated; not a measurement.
{"material": "amorphous Si oxynitride with 49% N", "nominal_atomic_percent": {"N": 30.2, "O": 31.43, "Si": 38.37}, "how_its_cells_were_made": "The learned potential PET-MAD-S 1.6 cooled 6 melts of about 99 atoms (starting temperature 4000 to 4300 K) at 87 to 95 K/ps, with its pressure corrected to DFT's, to 45% of their starting temperature, and then to 300 K in a few ps. VASP, in r²SCAN+rVV10 without spin, then relaxed each glass's atoms and volume at 0 K. Springs kept the hot anions from pairing. So fast a quench leaves more disorder than a real glass has, and the composition may really crystallise or unmix.", "cell": "Number 5 of 6. One cell's values scatter about the glass's.", "atoms_in_the_cell": {"N": 30, "O": 31, "Si": 38}, "structure": {"method": "A learned potential's quench, last relaxed in r²SCAN+rVV10 by our DFT code.", "cubic_cell_side_angstrom": 10.783, "positions_angstrom": {"N": [[5.09, 8.55, 2.08], [2.8, 0.64, 1.56], [8.65, 5.7, 2.36], [7.44, 7.51, 0.65], [5.85, 4.29, 6.09], [7.74, 1.88, 1.76], [2.44, 3.23, 2.13], [2.22, 7.46, 10.59], [6.03, 2.67, 8.39], [10.25, 8.47, 10.65], [10.7, 2.02, 8.45], [0.87, 0.23, 3.96], [3.25, 10.21, 3.99], [6.11, 5.78, 2.15], [5.87, 9.41, 4.82], [1.94, 4.58, 10.66], [4.6, 7.38, 4.22], [3.54, 5.85, 1.85], [1.57, 9.36, 1.57], [6.72, 6.99, 6.66], [0.97, 10.68, 9.99], [1.36, 1.7, 5.93], [1.09, 8.4, 8.32], [8.03, 0.78, 7.98], [7.17, 3.59, 3.35], [4.89, 2.95, 1.8], [9.16, 5.87, 10.73], [0.7, 6.52, 1.58], [6.87, 4.18, 0.23], [0.46, 4.38, 6.84]], "O": [[1.96, 9.66, 6.23], [6.79, 5.42, 8.72], [2.95, 5.13, 5.96], [7.42, 10.04, 1.22], [3.5, 10.18, 10.14], [7.79, 9.8, 6.18], [10.18, 9.13, 6.21], [6.65, 1.03, 10.35], [0.7, 2.19, 0.3], [7.6, 0.79, 4.16], [8.58, 4.96, 5.55], [8.14, 7.89, 8.97], [3.87, 8.3, 8.45], [9.69, 0.91, 6.19], [9.7, 2.26, 4.0], [2.34, 6.1, 8.19], [9.29, 0.83, 10.62], [8.76, 3.36, 7.31], [3.41, 2.31, 10.42], [4.46, 4.53, 9.49], [5.39, 10.67, 8.33], [6.92, 6.32, 4.46], [9.12, 6.0, 7.71], [6.09, 1.25, 6.08], [2.4, 3.19, 8.25], [9.73, 9.95, 8.46], [4.24, 4.37, 3.96], [5.74, 8.96, 10.21], [4.05, 2.72, 6.18], [10.6, 4.08, 1.68], [1.08, 7.02, 6.06]], "Si": [[7.05, 5.44, 5.87], [2.22, 6.04, 0.76], [1.68, 5.67, 6.77], [2.09, 0.11, 5.21], [7.33, 5.27, 3.21], [2.02, 10.49, 2.77], [6.58, 3.18, 1.65], [10.75, 1.26, 10.02], [2.25, 10.43, 0.3], [8.14, 2.14, 3.4], [9.2, 1.87, 7.65], [4.18, 4.22, 5.53], [4.57, 9.09, 3.71], [4.63, 9.53, 9.23], [0.84, 8.02, 0.82], [0.83, 8.54, 6.65], [6.81, 10.77, 5.32], [3.49, 2.13, 1.26], [3.06, 3.71, 9.66], [8.84, 7.51, 10.44], [4.83, 6.83, 2.52], [6.0, 7.7, 5.21], [1.12, 2.76, 7.38], [9.56, 4.71, 6.86], [5.61, 2.67, 6.73], [7.85, 0.69, 0.59], [9.12, 10.2, 6.99], [7.64, 6.66, 8.09], [1.16, 3.52, 1.04], [2.45, 7.56, 8.91], [3.82, 4.22, 2.43], [6.38, 8.8, 0.9], [7.53, 5.8, 0.89], [10.75, 1.37, 4.87], [6.54, 1.03, 8.73], [10.03, 5.58, 1.41], [0.12, 9.35, 9.34], [6.08, 4.14, 9.46]]}}, "density": {"method": "The volume that VASP's r²SCAN+rVV10 gave after the learned potential's quench.", "known_error": "It was 4% from the measured density (root mean square) in 45 oxide glasses and dense films.", "g_per_cm3": 2.63}, "thermal_conductivity": {"method": "Calculated by the harmonic theory of Allen and Feldman, in r²SCAN+rVV10 without spin, by our plane-wave PAW DFT code. That relaxed the cell's atoms again at its volume, to 0.003 eV/Å, and found its force constants by perturbation theory, at 500 eV and Γ. They were interpolated to 4×4×4 wavevectors, with the long-ranged forces of the Born charges. A mode's diffusivity sums its couplings to the others by the heat flux, and we gave that sum's delta function a Gaussian's standard deviation of 1.7 meV, which is four spacings of the lower half of the modes. The modes have Bose–Einstein statistics, and the structure is frozen at every temperature. Anharmonicity, the long free paths of sound waves, any electrons' heat and a film's interfaces are left out.", "known_error": "It usually reads low, and it failed its check on films. For about 55 bulk oxide glasses at room temperature, it gave a median 0.8 of the measured value, and 0.65 to 1.1 for eight in ten. About a quarter of those were measured as diffusivities, which we multiplied by our own heat capacities. For 19 oxide and nitride films the median was 0.8 too, but that range was 0.5 to 1.6, and it predicted the changes between one laboratory's films no better than assuming none. In–Zn and In–Ga–Zn oxides read 0.45 to 0.75, and no oxide of Hf or Zr could be checked. Other temperatures are nearly unchecked, and the cold values can be much lower still, as Si₃N₄'s was at 100 K.", "cautions": ["Some of these results are doubtful; see the notes after them."], "at_300_k_w_per_m_k": 1.14, "along_x_y_and_z_at_300_k_w_per_m_k": [1.2, 1.2, 1.03], "by_temperature_w_per_m_k": {"100 K": 0.462, "150 K": 0.711, "200 K": 0.898, "250 K": 1.04, "300 K": 1.14, "400 K": 1.29, "500 K": 1.38, "600 K": 1.44}, "notes_on_the_results": {"cautions": ["In this cell, halving or doubling the Gaussian changes the value at 100 K by 11%."]}}, "dielectric_response": {"method": "Perturbation theory in r²SCAN+rVV10 by our DFT code, on a shifted 2×2×2 mesh, with the ions' part from the harmonic modes at Γ. One soft mode can dominate that part in a cell.", "known_error": "These weren't themselves checked against measurements. In 356 oxide cells both constants were a median 2% above those of a method in VASP, whose static constant erred by about 25% against measured oxides. That one was 1.6 to 1.8 times too high for five of nine films with much La or Zr, and only 0.4 to 0.6 of the four highest measured constants, those of Nb₂O₅, SrTa₂O₆, LaLuO₃ and a bismuth borate.", "electronic_dielectric_constant": 3.01, "static_dielectric_constant": 5.84, "mean_born_charges_e": {"N": -2.17, "O": -1.85, "Si": 3.22}}, "run_times": ["r²SCAN+rVV10 relaxation, perturbation theory with a field and Allen–Feldman sums in our DFT code (99 atoms): 415 s on 16 vCPUs (AMD EPYC)."]}